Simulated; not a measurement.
{"formula": "Bi2W2O9", "space_group": "Pbcn", "property": "dielectric response", "method": {"name": "r²SCAN perturbation theory, at 0 K", "program": "dft", "known_error": "In our tests of r²SCAN on salts of Pb or Bi, without spin–orbit coupling, the static permittivity was typically 17% from the measured one and up to 68% (12 crystals), and no electronic permittivity under 10 was compared with a measurement."}, "notes": ["The indices and the reflectance, at normal incidence, hold well below the gap and above the vibrations, and the polarisability is by Clausius and Mossotti's relation. A single permittivity is a mean over directions, and the single index and the reflectance follow from the mean electronic permittivity. The principal indices are listed lowest first, and the birefringence is their spread.", "Tensors have x along a and y in the plane of a and b, and a Born tensor is that of the atom at its site's listed position, with a row for each direction of the field. An element's sites are numbered in the structure's order.", "The listed frequencies are harmonic, at Γ and transverse, with each degenerate set given once. Stability away from Γ wasn't calculated."], "caution": "Some of these results are doubtful; see the notes after them.", "structure": {"cell": {"a": 23.837, "b": 5.437, "c": 5.458}, "sites": [["Bi", "8d", 0.1963, 0.2282, 0.134], ["W", "8d", 0.0764, 0.2543, 0.6666], ["O", "4c", 0, 0.6911, 0.25], ["O", "8d", 0.0655, 0.0423, 0.4256], ["O", "8d", 0.0879, 0.4695, 0.9937], ["O", "8d", 0.1514, 0.1809, 0.7269], ["O", "8d", 0.2498, 0.0121, 0.414]], "relaxed_in": "r²SCAN", "starting_structure": "a measured one from the Crystallography Open Database"}, "values": {"static_permittivity": 40.4, "electronic_permittivity": 5.58, "ionic_permittivity": 34.8, "refractive_index": 2.36, "principal_refractive_indices": [2.301, 2.365, 2.418], "birefringence": 0.117, "reflectance_below_the_gap": 0.164, "electronic_polarisability_Å3_per_formula_unit": 25.5, "static_permittivity_tensor": [[56.0, 0, 0], [0, 34.7, 0], [0, 0, 30.6]], "electronic_permittivity_tensor": [[5.85, 0, 0], [0, 5.6, 0], [0, 0, 5.29]], "born_charges_e": [{"site": "Bi", "mean": 4.7, "tensor": [[4.51, 0.79, 0.52], [0.33, 4.79, -0.24], [0.02, -0.27, 4.79]]}, {"site": "W", "mean": 7.87, "tensor": [[8.84, -0.76, -0.33], [0.17, 8.0, 0.41], [0.2, -0.58, 6.75]]}, {"site": "O1", "mean": -3.21, "tensor": [[-7.26, 0, 1.81], [0, -1.08, 0], [0.63, 0, -1.28]]}, {"site": "O2", "mean": -2.41, "tensor": [[-1.12, -0.21, -0.16], [-0.12, -3.17, -2.11], [-0.17, -2.02, -2.93]]}, {"site": "O3", "mean": -2.73, "tensor": [[-1.47, 0.35, 0.04], [0.49, -3.94, -2.23], [0.19, -2.01, -2.79]]}, {"site": "O4", "mean": -2.95, "tensor": [[-4.47, 1.18, -1.06], [1.06, -2.17, -0.15], [-0.62, -0.14, -2.22]]}, {"site": "O5", "mean": -2.87, "tensor": [[-2.66, -0.2, -0.25], [-0.47, -2.98, -0.14], [-0.19, 0.17, -2.96]]}], "infrared_active_frequencies_cm-1": [37, 41, 49, 62, 64, 81, 86, 94, 105, 105, 151, 153, 159, 160, 164, 164, 210, 210, 215, 218, 243, 249, 261, 263, 278, 283, 294, 301, 306, 313, 314, 318, 333, 340, 341, 374, 403, 403, 403, 412, 427, 433, 438, 511, 534, 652, 676, 713, 738, 755, 797, 847, 847, 917, 962, 1010], "permittivity_that_each_adds": [0.0, 2.86, 4.63, 0.71, 8.43, 2.71, 0.07, 0.0, 0.7, 0.0, 0.4, 0.28, 0.05, 0.71, 0.1, 0.01, 0.1, 0.08, 0.17, 0.85, 1.29, 0.41, 0.02, 2.33, 0.45, 0.86, 1.03, 0.2, 0.02, 0.03, 0.49, 0.98, 1.36, 0.01, 0.03, 0.01, 0.01, 0.0, 0.0, 0.0, 0.0, 0.14, 0.1, 0.59, 0.01, 0.13, 0.3, 0.6, 0.33, 0.04, 0.05, 0.06, 0.0, 0.09, 0.0, 0.0], "other_optical_frequencies_cm-1": [28, 28, 43, 48, 52, 63, 64, 66, 67, 71, 77, 79, 83, 85, 86, 96, 97, 104, 106, 109, 113, 137, 139, 142, 144, 150, 158, 164, 164, 183, 184, 192, 193, 203, 205, 215, 225, 239, 248, 260, 267, 271, 272, 273, 298, 299, 300, 305, 307, 310, 311, 314, 318, 321, 322, 323, 326, 329, 329, 340, 350, 379, 409, 420, 420, 420, 421, 427, 428, 433, 436, 437, 439, 450, 465, 465, 524, 541, 550, 590, 594, 594, 654, 696, 697, 712, 736, 736, 738, 738, 798, 798, 853, 853, 1010, 1025, 1025], "highest_polar_longitudinal_frequency_cm-1": 1011}, "ground_state": {"method": "r²SCAN", "program": "dft", "energy_above_hull_meV_per_atom": 0, "magnetic_order": "none"}, "notes_on_the_results": {"notes": ["The k-mesh may be coarse for the vibrations. It wasn't refined further, since a small error in their forces would change the static permittivity by under 4%.", "Of the 34.8 that the ions add to the mean permittivity, 8.43 comes from the vibration at 64 cm⁻¹ (kinetic energy 84% Bi), 4.63 from that at 49 cm⁻¹ (57% Bi and 34% W) and 2.86 from that at 41 cm⁻¹ (52% W, 32% Bi and 16% O). The polar vibrations' mean frequency, weighted by what each adds and taken over inverse squares, is 73 cm⁻¹.", "The lowest optical vibration's kinetic energy is 84% Bi, and the highest one's 99% O.", "The structure's symmetry forbids piezoelectricity.", "The remaining notes are on the crystal's structure and ground state.", "Without spin–orbit coupling, a wide gap in r²SCAN of an oxide of Bi is typically within about 10% of the measured edge of absorption."]}, "run_times": {"this_property": ["r²SCAN DFPT Γ-point phonons, permittivity and Born charges with their ground state (52 atoms, 24 k-points, further k-points of its own for the field's response): 6.8 min on 16 vCPUs (AMD EPYC)."]}}